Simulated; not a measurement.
{"formula": "NaSr2OsO6", "space_group": "P2_1/c", "property": "surface energy and work function", "of": {"face": "(1 0 -1)", "termination": "O, with O at 0.57 Å and O at 1.12 Å beneath it as cut"}, "method": {"name": "r²SCAN on a slab", "program": "dft", "known_error": "In our r²SCAN tests on four faces of Fe and Ni, work functions were 0.25 to 1.0 eV too low, and Fe's mean surface energy matched measurement; other magnets' are untested."}, "notes": ["The slab was started in the crystal's magnetic order, and no other was tried at the face.", "The surface stress is rough: in our test on one face of a metal, it went from 0.8 to 1.9 N/m with the mesh and the thickness.", "The moments are sizes, for each element's outermost atoms, however deep those lie. Each is within a sphere whose radius is about 0.4 of its atom's shortest bond, so a change in that bond at the face changes the value by that alone.", "The cut isn't flat, but goes round some atoms.", "The cut breaks 16.9 Sr–O (2.50 to 2.76 Å) and 8.5 Na–O (2.28 to 2.33 Å) bonds per nm², for the two new faces together.", "The slab is bare and stoichiometric. A learned potential (PET-OMat) chose its cut and starting positions, from which r²SCAN relaxed it, with its middle held. A reconstruction may have been missed, and no other thickness was tried.", "The values leave out spin–orbit coupling.", "The remaining notes are on the crystal's structure and ground state.", "Without a U, r²SCAN can turn an insulating oxide or halide with moments into a metal.", "The magnetic orders were compared without spin–orbit coupling, which is strong on Os, and can change which is lowest.", "r²SCAN can give a metal moments that are too large, or that the real one lacks, and can choose the wrong order."], "caution": "The crystal's structure or ground state is in some doubt; see the notes after the results.", "values": {"surface_energy_J_per_m2": 0.85, "work_function_eV": 4.3, "tensile_surface_stress_averaged_over_directions_N_per_m": 0.0, "outer_atoms_move_out_from_slab_middle_A": {"O": -0.14}, "moment_within_spheres_of_topmost_atoms_μB": {"Os": 0.27}, "their_moment_within_spheres_in_the_crystal_μB": {"Os": 0.42}}, "structure": {"cell": {"a": 5.665, "b": 5.828, "c": 9.935, "beta": 125.24}, "sites": [["Na", "2a", 0, 0, 0], ["Sr", "4e", 0.2567, 0.0521, 0.7462], ["Os", "2d", 0.5, 0, 0.5], ["O", "4e", 0.1967, 0.0221, 0.273], ["O", "4e", 0.2635, 0.6801, 0.0371], ["O", "4e", 0.3697, 0.2347, 0.042]], "relaxed_in": "r²SCAN", "starting_structure": "a calculated one from the Open Quantum Materials Database", "slab": {"atoms": 40, "thickness_A": 11.3, "surface_cell": {"a": 5.83, "b": 8.11, "gamma": 90.0}}}, "ground_state": {"method": "r²SCAN", "program": "dft", "energy_above_hull_meV_per_atom": 0, "magnetic_order": "ferromagnetic"}, "notes_on_the_results": {"notes": ["The remaining notes are on the crystal's structure and ground state.", "Learned potentials relaxed some other structures of this formula and put them higher, and DFT didn't calculate them, so one may still be lower."]}, "run_times": {"this_property": ["The learned potential PET-OMat, first guess at the structure, which DFT may not use (20 atoms): 12 s on 4 vCPUs (AMD EPYC).", "The learned potential PET-OMat, screening and relaxations of candidate slabs, 3 runs (at most 96 atoms): from 2.0 min (1 face) to 5.1 min (14 faces) on 16 vCPUs, summing to 9.4 min.", "r²SCAN relaxation in a fixed cell, 3 runs (40 atoms, spin-polarised, cell with vacuum): from 2.3 min (35 k-points, 7 steps) to 3.9 min (49 k-points, 8 steps) on 16 vCPUs (AMD EPYC), summing to 9.1 min.", "r²SCAN single point, 6 runs (spin-polarised): from 61 s (20 atoms, 800 k-points) to 4.0 min (40 atoms, 100 k-points, cell with vacuum) on 16 vCPUs (AMD EPYC), summing to 13 min.", "Together these used 8.3 vCPU-hours.", "These runs were for 3 cuts of its faces together."]}}